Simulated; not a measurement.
{"formula": "SrIn2Se4", "space_group": "I422", "property": "refractive index and optical absorption", "method": {"name": "r²SCAN+rVV10 by independent particles, moved to HSE06's gap, without excitons, local fields, phonons or spin–orbit coupling", "program": "dft", "known_error": "In our tests on 54 crystals with direct gaps over 1.2 eV, it missed the refractive index measured below the gap by 3% on average, while Abbe numbers were about a quarter too high, and absorption near the edge was often only half the measured."}, "notes": ["The onsets share the error of HSE06's gap. In our tests on 150 semiconductors to which it gave 1 to 4 eV, HSE06 missed the measured gap by 0.3 eV on average, and was up to about 1 eV too narrow in ionic ones.", "The remaining notes are on the crystal's structure and ground state.", "The gap in r²SCAN+rVV10 is typically 20 to 30% too narrow, by our tests."], "caution": "The crystal's structure or ground state is in some doubt; see the notes after the results.", "structure": {"cell": {"a": 7.781, "c": 6.678}, "sites": [["Sr", "2a", 0, 0, 0], ["In", "4c", 0, 0.5, 0], ["Se", "8j", 0.1817, 0.6817, 0.25]], "relaxed_in": "r²SCAN+rVV10", "starting_structure": "a calculated one from the Alexandria database"}, "values": {"refractive_index_at_long_wavelengths": 2.53, "electronic_permittivity": 6.41, "refractive_index_at_589_nm": 2.75, "refractive_index_at_589_nm_by_polarisation": {"across c": 2.65, "along c": 2.95}, "birefringence_at_long_wavelengths": 0.221, "birefringence_at_589_nm": 0.291, "abbe_number": null, "onset_of_direct_absorption_at_1_per_μm_eV": 2.71, "onset_above_band_gap_eV": 0.08, "onset_of_direct_absorption_at_10_per_μm_eV": 3.2, "direct_absorption_at_589_nm_per_μm": 0, "efficiency_of_an_ideal_solar_cell_0.5_μm_thick_by_direct_absorption_percent": 8.3}, "ground_state": {"method": "r²SCAN+rVV10", "program": "dft", "energy_above_hull_meV_per_atom": 43, "magnetic_order": "none"}, "notes_on_the_results": {"notes": ["Every transition is moved up by 0.35 eV, which makes the least direct gap 2.70 eV, as in HSE06. The band gap in HSE06 is 2.63 eV, and without phonons nothing is absorbed between the two.", "The transition across r²SCAN+rVV10's least direct gap, at Γ, is allowed: its Kane energy 2|p|²/m is 9.47 eV, as a mean over polarisations (7.4 across c and 14 along c). That is summed over the 3 transitions within about 0.03 eV of the lowest.", "Up to 10 eV, the mean ε₂, smoothed by 0.1 eV, has peaks of 9.9 at 4.4 eV and 9.7 at 6.4 eV.", "The mean index rises by 0.2383 from 656 to 486 nm, for an Abbe number of 7.4, which doesn't count, since the crystal absorbs at or near those wavelengths.", "Sunlight (AM1.5G) offers 4.7 mA/cm² above the band gap of 2.63 eV, of which a film 500 nm thick on a mirror, with no reflection at its front, absorbs 3.9 by direct transitions. With only the radiative loss of a perfect absorber with that gap, a film's efficiency would be 8.3%.", "The remaining notes are on the crystal's structure and ground state.", "The crystal lies 43 meV per atom above another structure of this formula, one from the Materials Project in space group Fddd."]}, "run_times": {"this_property": ["HSE06 single point with band energies (7 atoms, 45 k-points, bands at 7 k-points): 18 s on 16 vCPUs (AMD EPYC).", "r²SCAN+rVV10 single point with independent-particle optics (7 atoms, 5×5×5 k-mesh, 92 bands, k·p interpolation between the k-points): 29 s on 4 vCPUs (Intel Xeon).", "r²SCAN+rVV10 single point with independent-particle optics (7 atoms, 5×5×5 k-mesh, 1 k-point for the optics, 19 empty bands): 14 s on 4 vCPUs (Intel Xeon).", "Together these used 7.7 vCPU-minutes."]}}